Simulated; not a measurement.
{"formula": "ScTiFe4", "space_group": "F-43m", "property": "vacancy", "of": {"defect": "Sc vacancy", "charge": 0}, "method": {"name": "r²SCAN supercell, relaxed in a fixed cell", "program": "dft", "known_error": "In 25 pure metals the vacancy's energy was 0.3 eV from the measured one on average and up to 1.1 eV off; no alloy or metallic compound was checked, and of magnetic compounds only two oxides, whose O vacancies were 0.3 and 0.9 eV too high."}, "notes": ["It is in a ferrimagnetic supercell of 48 atoms that repeats every 9.8 Å.", "In the compound the chemical potential of Sc is at most its element's, and wherever it is lower, the vacancy costs less by as much.", "The remaining notes are on the crystal's structure and ground state.", "r²SCAN can give a metal moments that are too large, or that the real one lacks, and can choose the wrong order."], "caution": "Some of these results are doubtful; see the notes after them.", "values": {"formation_energy_with_its_atom_put_in_its_element_eV": 4.1, "the_same_with_no_atom_moved_eV": 4.23, "element_as": "hcp Sc (space group P6_3/mmc, ferromagnetic in r²SCAN, unlike the real metal; the moments lower that metal by about 40 meV per Sc atom)", "change_of_net_moment_muB": -0.1}, "structure": {"cell": {"a": 6.947}, "sites": [["Sc", "4a", 0, 0, 0], ["Ti", "4c", 0.25, 0.25, 0.25], ["Fe", "16e", 0.6251, 0.6251, 0.6251]], "relaxed_in": "r²SCAN", "starting_structure": "a calculated one from the Alexandria database"}, "ground_state": {"method": "r²SCAN", "program": "dft", "energy_above_hull_meV_per_atom": 0, "magnetic_order": "ferrimagnetic"}, "notes_on_the_results": {"notes": ["The energy with no atom moved is rough, since it adds the gain by relaxing as found on the relaxation's coarser k-points.", "Relaxing moves the nearest atoms: 12 Fe by 0.02 Å inwards; 4 Ti by 0.12 Å inwards.", "The final run's finer k-points lowered the vacancy's energy by 0.20 eV, which is included. A learned potential (PET-OMat) gave DFT its first guess, and found no other low minimum by pushing the atoms around this vacancy."]}, "run_times": {"this_property": ["The learned potential PET-OMat, relaxations of a supercell with a vacancy (47 atoms, 1 defect position): 24 s on 16 vCPUs (AMD EPYC).", "r²SCAN relaxation in a fixed cell, 2 runs (3×3×3 k-mesh, spin-polarised, 4 steps): 24 s (48 atoms) and 33 s (47 atoms) on 16 vCPUs (AMD EPYC).", "r²SCAN single point, 2 runs (6 atoms, spin-polarised): 10 s (6×6×6 k-mesh) and 24 s (12×12×12 k-mesh) on 4 vCPUs (Intel Xeon).", "r²SCAN single point, 2 runs (47 atoms, spin-polarised): 26 s (3×3×3 k-mesh) and 71 s (6×6×6 k-mesh) on 16 vCPUs (AMD EPYC).", "Together these used 50 vCPU-minutes.", "Its runs, timed or not, include those on the perfect crystal, but not any shared ones behind its element's energy."]}}